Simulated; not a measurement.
{"formula": "Ba2ZnGe2O7", "space_group": "P-42_1m", "property": "point defect", "of": {"defect": "Li on Zn's site"}, "method": {"name": "r²SCAN supercell at one k-point, searched from several starting structures in PBEsol, corrected for its size, and set against HSE06's band edges", "program": "VASP 6.6.1, with our DFT code for the band edges and the permittivity, and pydefect 0.10.1 for the correction", "known_error": "Twenty-four acceptors' levels were 0.26 eV from measured ones on average, and mostly too deep; formation energies were 0.5 eV off for Schottky and Frenkel pairs, nearly all in halides, and a like calculation of neutral oxygen vacancies was 0.8 eV off."}, "notes": ["Charges from +1 to −1 were calculated, in a supercell of 48 atoms whose images lie 10.1 Å apart. There, at one mean-value k-point, away from Γ, VASP relaxed ten defect structures with PBEsol, and then, with r²SCAN, the best at each charge that the defect held. A relaxation stops, often at its first step in the second functional, once it is predicted to gain under 4 meV more in the first or 8 meV in the second, and that gain is counted. One that runs out of steps may have up to 50 meV left. The size correction (after Kumagai and Oba) uses a static permittivity of 7.9 to 9.5 by axis.", "The remaining notes are on the crystal's structure and ground state.", "The gap in r²SCAN is typically 20 to 30% too narrow, by our tests."], "caution": "Some of these results are doubtful; see the notes after them.", "values": {"host_band_gap_eV": 5.04, "stable_charges": [1, 0, -1], "transition_levels": [{"charges": "+1/0", "above_valence_band_eV": 0.25, "below_conduction_band_eV": 4.79}, {"charges": "0/-1", "above_valence_band_eV": 1.15, "below_conduction_band_eV": 3.89}], "formation_energy_with_fermi_level_at_valence_band_top_eV": {"+1": 1.68, "0": 1.94, "-1": 3.08}, "formation_energy_with_fermi_level_in_mid_gap_eV": 0.56, "growth_for_these_energies": {"favours_the_defect": "most", "chemical_potentials_from_elements_at_0_K_eV": {"Li": -2.85, "Zn": -2.45}, "in_equilibrium_with": ["O₂ gas at 1000 K and 1 bar", "solid BaGeO₃ from OQMD", "solid Ba₂GeO₄ from the Materials Project", "solid Li₂ZnGeO₄ from the Materials Project"]}, "unpaired_electrons": {"+1": 0, "0": 1, "-1": 0}, "capture_of_a_carrier": {"charge_before": 0, "captures": "electron", "zero_phonon_line_eV": 3.89, "relaxation_energy_eV": 1.41, "mean_phonon_energy_meV": 52, "huang_rhys_factor": 27.1, "classical_barrier_to_nonradiative_capture_eV": 1.09, "emission_peak_if_radiative_eV": 2.48, "emission_width_at_300_K_eV": 0.73}}, "structure": {"cell": {"a": 8.364, "c": 5.574}, "sites": [["Ba", "4e", 0.1652, 0.6652, 0.4924], ["Zn", "2a", 0, 0, 0], ["Ge", "4e", 0.3587, 0.8587, 0.0387], ["O", "2c", 0, 0.5, 0.8421], ["O", "4e", 0.3614, 0.8614, 0.7295], ["O", "8f", 0.0798, 0.183, 0.8134]], "relaxed_in": "r²SCAN", "starting_structure": "a calculated one from the Materials Project"}, "ground_state": {"method": "r²SCAN", "program": "our DFT code", "energy_above_hull_meV_per_atom": 0, "magnetic_order": "none"}, "notes_on_the_results": {"notes": ["Aligned by the mean electrostatic potential, HSE06's valence-band top lies 0.92 eV below r²SCAN's, and its conduction-band bottom 0.37 eV above r²SCAN's, whose gap is 3.75 eV with the supercell's settings. Unless it is said below, a deep level stays put while those edges move, so its depth changes by that edge's shift.", "At a charge of −1, it has 4 O at 1.99 Å, where Zn had 4 O at 1.97 Å. At a charge of 0, with one unpaired electron and 86% of the atoms' spin on two O, it has 4 O at 1.91 to 1.98 Å, where Zn had 4 O at 1.97 Å. At a charge of +1, it has 3 O at 1.86 to 1.90 Å, where Zn had 4 O at 1.97 Å (of which 1 O is now 2.79 Å away), and lies 0.4 Å off the site, and one O atom has moved 2.0 Å off its site, and two O have formed a bond of 1.54 Å.", "At a charge of 0 the defect can capture an electron from the conduction-band bottom, which frees 3.89 eV. The atoms then move, by 5.0 amu^½ Å in mass-weighted distance, and give 1.41 eV to phonons, so the emission peaks at 2.48 eV. Of that relaxation, 0.41 eV is the correction for the cell's size, mostly for the ions' polarisation beyond it. The motion and its forces are only those within the cell. By the forces that set off that motion, the phonons' mean energy is 52 meV, and so the Huang–Rhys factor is 27. That makes the band 0.64 eV wide at half its height in the cold, and 0.73 eV at 300 K. The two states' parabolas cross 1.1 eV up, which is the classical barrier to capture without light. Any error in HSE06's gap passes into these energies. Stiff modes rule the phonons' mean energy, so the Huang–Rhys factor is a lower bound. In our tests in GaN, this method's emission peaks were 0.15 to 0.9 eV too low.", "O₂ is taken as no richer than at 1000 K and 1 bar, and all else is at 0 K. With the Fermi level less than 1.96 eV below the conduction-band bottom its energy is below zero, so it would form until it had pushed the Fermi level back.", "The level (+1/0) lies inside r²SCAN's own valence band, and would leave the gap if it moved with that edge to HSE06's. By this method, the last hole at a charge of +1 is bound hardly more deeply, if at all, than one that traps itself in the perfect crystal, which gains 0.68 eV with its self-interaction avoided. So it may belong or pass to the host, and that charge may not be stable. This Li has no valence electron left to give once the defect's charge is −1, so at +1 the further holes are on the host's atoms. Only the nearest neighbours are listed, so longer bonds may be left out. HSE06 often makes so wide a gap too narrow, by a few tenths of an eV or, in the widest, by over 2 eV, so levels may lie further from one edge or both than is given, and one just inside the true gap may be missed. The edges' error also passes into the formation energies of charged states, and of those with a shallow or localised carrier."]}, "run_times": {"this_property": ["Our DFT code, r²SCAN single point (24 atoms, 24 k-points): 20 s on 4 vCPUs (AMD EPYC).", "Our DFT code, HSE06 single point (24 atoms, 16 k-points): 74 s on 16 vCPUs (AMD EPYC).", "Our DFT code, r²SCAN single point with band energies (24 atoms, 54 k-points, bands at 4 k-points): 30 s on 4 vCPUs (AMD EPYC).", "Our DFT code, r²SCAN DFPT Γ-point phonons, permittivity and Born charges with their ground state (24 atoms, 24 k-points, further k-points of its own for the field's response): 79 s on 16 vCPUs (AMD EPYC).", "pydefect, finite-size charge corrections, 11 runs: 2 to 3 s each on 4 vCPUs (AMD EPYC), summing to 24 s.", "Its runs, timed or not, include those on the perfect crystal, and any on an element, but not those behind its hull of competing phases."]}}